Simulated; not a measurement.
{"material": "amorphous Ta₆₃Hf₃₇ oxide", "family": "amorphous high-κ oxides", "design": {"base": "Ta", "second": "Hf", "second_percent": 37, "third": null, "third_percent": 0, "fourth": null, "fourth_percent": 0, "nitrogen": 0}, "nominal_atomic_percent": {"Hf": 11.16, "O": 69.83, "Ta": 19.0}, "method": "One cell of this glass, which learned potentials quenched from the melt and DFT then relaxed. One cell's values scatter about the glass's. Springs kept the hot anions from pairing. So fast a quench leaves more disorder than a real glass has, and the composition may really crystallise or unmix. VASP then calculated the cells in r²SCAN+rVV10 at one k-point, without spin. A cell counts as relaxed if no force is over 0.15 eV/Å. A learned potential proposes how the ions follow a strain or a field, and directions in which it slides are pinned. That can leave one cell's modulus a fifth too high. The moduli are Voigt's averages, an upper bound. Neighbours are counted within 1.32 times the cation's usual distance to its three nearest anions, and their means are over the cations. The mean bond length averages each kind of bond's median. The formation energy is from the elements' crystals and molecules, whose runs had their own cutoff and k-meshes, with no correction. The electrons' responses are plain r²SCAN's. The spectrum is of independent electrons on a finer mesh, with the empty bands raised by HSE06's shift. Tauc's line is fitted where α is 30,000 to 200,000 per cm, and no gap is given where it ends well below the cells' lowest transitions. The index is at 633 nm, from ε∞ in a finite field, with that spectrum's dispersion.", "check_against_measurements": {"summary": "Against measurements on dense films and bulk glasses of oxides and oxynitrides, this method's mean error, and its root-mean-square error in a change, were: density 1% low and 5% (45 cases); Young's modulus 18% low and 21% (29 cases); index 1% high and 3% (34 cases); dielectric constant κ 3% low and 37% (76 cases); Tauc gap 13% low and 23% (31 cases, and 1 with no value). Over amorphous materials of all sorts, they were 1% high and 2% for 50 bond lengths, and 1% high and 13% for 53 coordination numbers. No formation energy or thermal conductivity was compared.", "properties": {"density": {"bar": "met", "least_change_taken_as_resolved": "12%"}, "Young's modulus": {"bar": "missed, with an error in a change of 21% (23% among films), against a bar of 11% and 64% for predicting no change", "least_change_taken_as_resolved": "26%"}, "refractive index": {"bar": "missed, with an error in a change of 4.1% among films, against a bar of 3.5% and 19% for predicting no change", "least_change_taken_as_resolved": "7%"}, "dielectric constant κ": {"bar": "missed, with an error in a change of 37% (45% among films), against a bar of 15% and 90% for predicting no change", "least_change_taken_as_resolved": "57%"}, "Tauc gap": {"bar": "missed, with an error in a change of 23%, against a bar of 9% and 39% for predicting no change", "least_change_taken_as_resolved": "26%"}, "mean bond length": {"bar": "missed, with an error in a change of 2.7% among films, against a bar of 2% and 22% for predicting no change", "least_change_taken_as_resolved": "4%"}, "mean coordination number": {"bar": "missed, with an error in a change of 13% (15% among films), against a bar of 10% and 69% for predicting no change", "least_change_taken_as_resolved": "17%"}}}, "atoms_in_the_cell": {"Hf": 11, "O": 67, "Ta": 18}, "density_g_per_cm3": 8.266, "youngs_modulus_gpa": 96.741, "mean_coordination": 5.966, "mean_bond_length_angstrom": 2.026, "formation_energy_ev_per_atom": -3.253, "bulk_modulus_gpa": 83.977, "shear_modulus_gpa": 36.98, "failures": [], "structure_from_the_learned_potential": {"cubic_cell_side_angstrom": 10.958, "positions_angstrom": {"Hf": [[2.923, 2.656, 9.85], [9.232, 10.605, 2.166], [5.656, 1.531, 7.62], [6.037, 0.231, 10.413], [9.021, 5.324, 5.548], [7.805, 7.129, 2.493], [7.436, 8.121, 10.449], [8.856, 2.71, 8.663], [10.405, 10.342, 5.451], [2.641, 9.123, 9.785], [0.062, 7.494, 3.906]], "O": [[10.773, 10.102, 0.884], [3.421, 8.787, 7.652], [8.384, 3.651, 10.569], [7.357, 1.681, 6.425], [2.83, 1.26, 6.391], [2.146, 0.009, 10.702], [0.044, 7.298, 1.962], [9.021, 6.688, 4.036], [10.415, 3.91, 9.317], [8.853, 6.528, 7.116], [7.797, 4.225, 7.748], [8.73, 5.456, 1.335], [9.145, 9.872, 6.943], [6.596, 7.889, 6.993], [9.043, 0.544, 4.288], [2.116, 7.154, 4.152], [3.189, 7.052, 9.561], [1.63, 4.478, 3.393], [8.064, 6.217, 9.701], [3.878, 5.159, 4.731], [6.307, 3.56, 1.547], [4.528, 9.925, 9.64], [3.352, 6.16, 2.054], [6.991, 5.501, 5.6], [5.854, 7.304, 9.209], [8.761, 8.326, 1.162], [10.355, 1.285, 1.873], [0.636, 4.693, 0.895], [0.054, 5.757, 5.175], [2.258, 6.349, 6.644], [9.641, 0.805, 9.275], [0.714, 0.975, 4.995], [8.852, 3.487, 4.658], [2.778, 9.793, 4.959], [6.718, 0.96, 3.313], [3.16, 4.154, 8.473], [4.27, 1.265, 3.986], [4.26, 7.735, 5.302], [1.447, 2.035, 8.741], [7.042, 1.544, 9.116], [1.81, 8.324, 0.446], [7.408, 9.206, 3.104], [5.203, 5.557, 7.417], [3.409, 4.493, 10.864], [5.818, 4.712, 9.864], [4.563, 1.595, 9.427], [9.278, 8.827, 9.796], [0.694, 9.142, 9.219], [4.553, 9.066, 2.859], [5.136, 0.86, 1.317], [3.731, 3.306, 2.351], [7.629, 0.087, 1.002], [10.239, 9.359, 3.635], [10.104, 2.403, 7.05], [6.595, 6.633, 0.863], [1.532, 3.535, 6.097], [5.451, 10.641, 7.005], [1.898, 2.504, 0.69], [6.934, 9.729, 9.169], [0.606, 8.576, 5.714], [2.037, 0.432, 2.7], [0.466, 10.885, 7.263], [4.916, 3.033, 6.606], [10.668, 6.612, 10.193], [6.019, 9.268, 0.653], [5.943, 6.719, 3.346], [6.146, 3.25, 4.265]], "Ta": [[6.038, 10.179, 2.3], [4.148, 5.533, 9.222], [5.498, 9.015, 7.978], [7.037, 4.788, 0.345], [5.367, 4.565, 5.692], [1.859, 5.075, 5.198], [10.045, 10.12, 8.58], [5.256, 2.337, 2.697], [1.13, 0.79, 1.161], [7.198, 6.123, 7.931], [2.539, 8.133, 6.071], [10.08, 4.97, 10.801], [2.42, 4.558, 1.643], [2.63, 0.596, 4.638], [10.913, 8.223, 0.281], [0.952, 1.834, 6.975], [7.819, 1.95, 4.685], [4.196, 7.282, 3.445]]}}, "structure_relaxed_by_dft": {"cubic_cell_side_angstrom": 10.812, "positions_angstrom": {"Hf": [[2.824, 2.414, 9.811], [8.968, 10.487, 2.163], [5.471, 1.527, 7.4], [6.04, 0.309, 10.235], [8.935, 5.184, 5.734], [7.653, 7.045, 2.579], [7.324, 8.137, 10.403], [8.741, 2.658, 8.518], [10.309, 10.177, 5.358], [2.655, 9.04, 9.706], [10.798, 7.329, 3.882]], "O": [[10.578, 10.012, 0.884], [3.362, 8.684, 7.595], [8.257, 3.598, 10.411], [7.209, 1.736, 6.273], [3.006, 1.194, 6.278], [2.173, 0.21, 10.493], [0.037, 7.124, 1.936], [8.876, 6.561, 4.086], [10.284, 3.923, 9.114], [8.75, 6.581, 7.171], [7.84, 4.233, 7.522], [8.569, 5.395, 1.371], [9.014, 9.749, 6.836], [6.487, 7.766, 6.839], [8.963, 0.517, 4.287], [2.048, 6.988, 4.14], [3.131, 6.926, 9.496], [1.43, 4.423, 3.34], [8.024, 6.136, 9.694], [3.781, 5.117, 4.564], [6.052, 3.592, 1.422], [4.508, 9.833, 9.478], [3.265, 5.985, 2.003], [6.939, 5.517, 5.595], [5.876, 7.31, 9.122], [8.63, 8.28, 1.267], [10.179, 1.314, 1.95], [0.61, 4.677, 0.807], [0.039, 5.649, 5.274], [2.266, 6.172, 6.658], [9.552, 0.822, 9.153], [0.839, 0.913, 4.904], [8.788, 3.527, 4.527], [2.68, 9.579, 4.887], [6.884, 1.113, 3.016], [2.995, 3.967, 8.409], [4.543, 0.68, 3.69], [4.183, 7.593, 5.273], [1.371, 1.957, 8.608], [6.94, 1.601, 8.862], [1.842, 8.355, 0.565], [7.19, 9.191, 3.101], [5.034, 5.545, 7.309], [3.468, 4.257, 10.792], [5.816, 4.745, 9.557], [4.515, 1.574, 9.231], [9.185, 8.725, 9.742], [0.73, 9.044, 9.126], [4.378, 8.838, 2.787], [5.08, 0.935, 1.193], [3.539, 3.076, 2.603], [7.616, 0.11, 0.762], [10.099, 9.196, 3.565], [10.004, 2.38, 6.866], [6.451, 6.623, 0.901], [1.656, 3.399, 5.981], [5.402, 10.477, 6.77], [1.779, 2.491, 0.797], [6.904, 9.659, 8.996], [0.55, 8.368, 5.693], [2.051, 0.338, 2.66], [0.515, 10.681, 7.156], [4.821, 3.111, 6.46], [10.638, 6.598, 9.99], [5.859, 9.238, 0.684], [5.835, 6.47, 3.389], [6.045, 3.229, 4.184]], "Ta": [[5.736, 10.122, 2.354], [3.982, 5.342, 9.111], [5.434, 8.936, 7.839], [6.937, 4.83, 0.292], [5.298, 4.637, 5.574], [1.825, 4.992, 5.137], [9.92, 9.973, 8.465], [5.235, 2.355, 2.606], [1.035, 0.749, 1.208], [7.059, 6.124, 7.866], [2.472, 7.955, 6.065], [9.893, 4.992, 10.567], [2.294, 4.368, 1.648], [2.774, 0.502, 4.529], [10.796, 8.13, 0.32], [0.984, 1.768, 6.826], [7.788, 1.988, 4.564], [4.069, 7.067, 3.404]]}}, "run_times": ["melt and quench on the learned potential PET-MAD-S 1.6 (with VASP's single points, to correct its pressure), 5 runs (96 to 103 atoms): 3,017 to 7,471 s each on 4 vCPUs (AMD EPYC, Intel Xeon).", "r²SCAN+rVV10 relaxation in VASP, 6 runs (96 to 103 atoms): 338 to 2,321 s each on 16 vCPUs (AMD EPYC, Intel Xeon).", "r²SCAN response to a field in VASP, 4 runs (96 to 103 atoms): 864 to 2,999 s each on 16 vCPUs (AMD EPYC, Intel Xeon).", "r²SCAN+rVV10 force constants in VASP, 4 runs (96 to 103 atoms): 497 to 712 s each on 16 vCPUs (AMD EPYC, Intel Xeon).", "r²SCAN+rVV10 elastic constants in VASP, 6 runs (96 to 103 atoms): 759 to 1,683 s each on 16 vCPUs (AMD EPYC, Intel Xeon).", "HSE06 levels in VASP, 4 runs (96 to 103 atoms): 157 to 416 s each on 16 vCPUs (AMD EPYC, Intel Xeon).", "r²SCAN optical spectrum in VASP, 4 runs (96 to 103 atoms): 509 to 1,037 s each on 16 vCPUs (AMD EPYC, Intel Xeon).", "melt and quench on the learned potential PET-MAD-S 1.6 (103 atoms): 3,947 s on 4 vCPUs (Intel Xeon)."]}